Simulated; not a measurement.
{"formula": "W2CrB2", "space_group": "P4/mbm", "property": "relaxed structure and formation energy", "method": {"name": "r²SCAN", "program": "our DFT code", "known_error": "On magnetic metals in our tests, it missed measured formation enthalpies by 0.08 eV per atom and volumes by 2% on average. Its competing phases and elements may have used one too. Put on one zero, their energies agreed within 0.13 meV per atom in nine of ten, but about one magnetic run in fifty ended in another state."}, "notes": ["A learned potential took the relaxation's first steps, and DFT finished it. No distortion of lower symmetry was looked for, except any that an order of spins or orbitals brings, so the crystal may be unstable against one.", "The values with spin–orbit coupling rest on a further run, with no atom moved and the spins started along c. All the others leave it out. In our tests on six compounds, our DFT code and VASP differed by 0.01 eV per atom on average in the coupling's effect on the formation energy.", "The hull is built from a list of measured and predicted phases of these elements, in the same method. Most of those were relaxed by a learned potential and then loosely by DFT, which in a few left the potential's cell as it was.", "In our tests the cohesive energies of 22 transition metals missed by 0.4 eV per atom on average, and a compound carries its elements' errors in proportion.", "The states at the Fermi level are averaged over about 0.1 eV.", "The formation energy is relative to bcc W, antiferromagnetic bcc Cr and α-rhombohedral B.", "Our list of phases has no other structure of this formula, so none was compared.", "r²SCAN puts the magnetic metals Cr, Fe and Co too low in energy beside many of their compounds, so one that has been made can seem unstable, most of all where that element is among its competing phases. In our tests, the formation energies of CoSb, Co₂P, Zr₂Co, HfCo₂, FeGe, FeSi and Cr₃Si lay about 0.1 to 0.2 eV per atom above measured ones, but those of Pt's alloys with Cr or Fe (CrPt₃, FePt, FePt₃ and Fe₃Pt) lay about as far below.", "r²SCAN can give a metal moments that are too large, or that the real one lacks, and can choose the wrong order."], "values": {"formation_energy_eV_per_atom": -0.373, "energy_above_hull_meV_per_atom": 0, "cohesive_energy_eV_per_atom": 6.73, "band_gap_eV": 0.0, "states_at_fermi_level_per_eV_per_atom": 0.47, "unenhanced_sommerfeld_coefficient_mJ_per_K2_per_mol_of_atoms": 1.12, "density_g_per_cm3": 13.9, "volume_Å3_per_atom": 10.55, "magnetic_order": "antiferromagnetic", "kind_of_order_is_decided_in_this_method": true, "net_moment_μB_per_formula_unit": 0.0, "formation_energy_with_spin_orbit_eV_per_atom": -0.354, "band_gap_with_spin_orbit_eV": 0.0, "states_at_fermi_level_with_spin_orbit_per_eV_per_atom": 0.48, "dimensions_of_bonding": 3, "is_polar": false, "nearest_neighbours_Å": {"B–B": 1.89, "W–B": 2.31, "Cr–B": 2.33}, "neighbours": {"W": "6 B (2 at 2.31 and 4 at 2.33 Å), 4 Cr at 2.65 Å and 7 W (1 at 2.91, 4 at 3.03 and 2 at 3.12 Å)", "Cr": "4 B at 2.33 Å and 8 W at 2.65 Å", "B": "1 B at 1.89 Å, 6 W (2 at 2.31 and 4 at 2.33 Å) and 2 Cr at 2.33 Å"}, "shortest_distances_of_other_pairs_Å": {"Cr–Cr": 3.12}, "lowest_mixture_of_other_formulas": [{"formula": "W4CrB3", "space_group": "I4/mcm", "share_of_atoms": 0.64, "formation_energy_eV_per_atom": -0.345, "structure_is_from": "our own calculations"}, {"formula": "W2Cr3B4", "space_group": "P2_1/c", "share_of_atoms": 0.36, "formation_energy_eV_per_atom": -0.387, "structure_is_by_analogy": true}], "energy_above_that_mixture_meV_per_atom": -13}, "structure": {"cell": {"a": 5.812, "c": 3.123}, "sites": [["W", "4g", 0.1768, 0.6768, 0], ["Cr", "2b", 0, 0, 0.5], ["B", "4h", 0.3848, 0.8848, 0.5]], "relaxed_in": "r²SCAN", "before_relaxation": {"source": "a calculated one, made by putting other elements into a structure from the Materials Project or the Crystallography Open Database and relaxing it with the learned potential PET-OMat", "space_group": "P4/mbm", "cell": {"a": 5.822, "c": 3.148}, "sites": [["W", "4g", 0.1769, 0.6769, 0], ["Cr", "2b", 0, 0, 0.5], ["B", "4h", 0.3839, 0.8839, 0.5]]}}, "notes_on_the_results": {"notes": ["The relaxed crystal is itself among the listed phases, one built by analogy with a form of Mo₂CrB₂."]}, "run_times": {"relaxation_and_ground_state": ["Our DFT code, r²SCAN single point, 19 runs (10 atoms): from 8 s (400 k-points, light settings) to 33 s (864 k-points, spin-polarised) on 4 vCPUs (AMD EPYC), summing to 6.3 min.", "Our DFT code, r²SCAN single point, 13 runs (spin-polarised): from 12 s (20 atoms, 192 k-points, light settings) to 58 s (40 atoms, 216 k-points) on 16 vCPUs (AMD EPYC), summing to 5.4 min.", "Our DFT code, r²SCAN relaxation, 15 runs: from 7 s (10 atoms, 792 k-points, 4 steps) to 1.8 min (40 atoms, 216 k-points, spin-polarised, 4 steps) on 16 vCPUs (AMD EPYC), summing to 7.7 min.", "Our DFT code, r²SCAN relaxation (10 atoms, 350 k-points, 3 steps): 13 s on 4 vCPUs (AMD EPYC).", "Our DFT code, r²SCAN single point with band energies (40 atoms, 216 k-points, bands at 78 k-points, spin-polarised): 85 s on 16 vCPUs (AMD EPYC).", "Our DFT code, r²SCAN single point with density of states (40 atoms, 75 k-points, 600-point k-mesh for the density of states, spin-polarised): 55 s on 16 vCPUs (AMD EPYC).", "Our DFT code, r²SCAN+SOC single point with density of states (40 atoms, 75 k-points, 600-point k-mesh for the density of states): 25 min on 16 vCPUs (AMD EPYC).", "Together these used 11 vCPU-hours."]}}